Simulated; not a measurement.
{"material": "A free film of polar orthorhombic (Pca2₁) ZrO2 with (001) faces, 6 layers of cations thick, at its crystal's own lattice, with 1 × (O replaced by N on the polarisation's positive face and H⁺ added on its negative one) in the cell", "series": ["A free film of polar orthorhombic (Pca2₁) ZrO2 with (001) faces, 6 layers of cations thick, at its crystal's own lattice. What changes is what cancels the polarisation's bound charge.", "A free film of a compound in the phase polar orthorhombic (Pca2₁) with (001) faces, 6 layers of cations thick, at its crystal's own lattice, with 1 × (O replaced by N on the polarisation's positive face and H⁺ added on its negative one) in the cell. What changes is the compound."], "method": "Plane-wave PAW DFT in VASP 6.6.1, with static nuclei and a 600 eV cutoff, on a neutral periodic film of Zr12O23HN with 14 Å of vacuum and a dipole correction. It was cut from the crystal's r²SCAN+rVV10 structure (indexed on a cell of 5.273, 5.062 and 5.085 Å at 90.0°, 90.0° and 90.0°), with a face of 5.062 × 5.273 Å at 90.0°. Energies are on a 2×2 k-mesh that is shifted off Γ. Levels are on a 2×2 one with Γ, which can miss a band's edge, and so are HSE06's energies, as differences from r²SCAN+rVV10's. One-shot HSE06 is HSE06's energy and levels on r²SCAN+rVV10's orbitals, without self-consistency. There is no vibrational energy, substrate or electrode. The learned potential PET-MAD, with an electrostatic term of ours, relaxed 768 arrangements of a face on 1 cut of the crystal, with the inside held, and then 36 whole films. It also relaxed 2 starts made from the forms that like films take at another thickness or strain, in a smaller cell or in a like compound. With steps from PET-MAD, r²SCAN+rVV10 relaxed 2 structures, and this is the lowest that keeps the phase. The others ended +0.02 eV from it. No larger cell was searched, and no other phase unless this film or a like one fell into it. Every atom was free, with no symmetry. The other functionals' values are single points on that structure and on its crystal's. By our own marks, a film keeps its phase if at most a twentieth of its middle layers' bonds break, as few are new, and as vectors they lie within 0.35 Å of the crystal's on average. A bond that moves by over 1.2 Å counts as broken.", "known_errors": ["We have no measured energy for this sort of ending.", "The crystals' ionisation energies in HSE06, one-shot or self-consistent, against 9 from photoemission on oxides and GaN: 7% off on average (our mark is 10%), and 3 are too large in size; the changes between them are 71% off (mark 50%), and 24 of 27 go the right way. This missed our marks.", "A search with twice the effort, from another seed, found a lower form, by over 0.02 J/m², in 3 of 34 films with an ending or moved ions that keep their phase. The largest gain was 0.09 J/m², or 8% of their mean surface energy.", "The records give the forms so found, but a film with no such start may have missed as much.", "With hydrogen on the faces, the levels depend on which of several nearly tied arrangements is lowest. In 33 of our first 94 watered films with several forms, those within 0.1 eV of each other differed by over 0.5 eV in the vacuum's step, and by up to 1.9 eV, or 30% of an ionisation energy.", "In PBEsol, Quantum ESPRESSO's energies for each area differ from VASP's by 1.1% on average, in 82 of our bare films.", "On average over the 319 of our bare ZrO2 films that had both, one-shot HSE06 differs from self-consistent HSE06 by 0.2% in the energy for each area, +0.05 eV (+0.6%) in the ionisation energy and +0.12 eV (+2.4%) in the gap."], "doubts": ["Some of these results are doubtful; see the notes after them."], "thickness_at_the_crystal's_density_nm": 1.53, "r²SCAN+rVV10_phase": "Of the 42 bonds that its middle has as cut, it has broken 0, and it has made 0 new. As vectors they lie 0.07 Å from the crystal's. The coordination there is 6.8. So it keeps its phase.", "energies": {"about": "The film's energy over that of its crystal and the gases, for the area of its two faces, so it's their mean. The cell takes up 1 NH3 and gives off 1 H2O, as free molecules at 0 K.", "surface_energy_J_per_m2": {"r²SCAN+rVV10": 2.546, "r²SCAN": 2.317, "PBEsol": 2.113, "LDA": 2.344, "one-shot HSE06": 2.153, "HSE06": 2.151, "spread_as_percent_of_the_main_value": 17}, "the_compound's_usual_phase": "monoclinic (P2₁/c)", "the_film's_energy_over_that_phase's_crystal_and_the_gases_meV_per_cation": {"r²SCAN+rVV10": 741.8, "r²SCAN": 693.4, "PBEsol": 638.9, "LDA": 690.9, "one-shot HSE06": 660.3, "HSE06": 659.9}, "its_own_crystal's_part_of_that_meV_per_cation": {"r²SCAN+rVV10": 34.8, "r²SCAN": 50.0, "PBEsol": 52.3, "LDA": 40.1, "one-shot HSE06": 62.4, "HSE06": 62.7}, "energy_of_the_change_from_the_bare_film_eV": {"for": "each pair of charges", "r²SCAN+rVV10": 2.746, "r²SCAN": 2.968, "PBEsol": 2.463, "LDA": 2.154, "one-shot HSE06": 2.923, "HSE06": 2.916, "methods_agree_on_the_sign": "yes"}}, "r²SCAN+rVV10_stress": {"about": "The film's stress beyond its crystal's, as the mean of its two faces. It's positive where a face would shrink, and x is along the cell's first axis.", "surface_stress_N_per_m": {"xx": -0.47, "yy": -1.41, "xy": 0.51}}, "r²SCAN+rVV10_polarisation": {"the_crystal's_bound_charge_by_formal_charges": "0.91 e on each face of the cell (55 μC/cm²), positive on the bottom", "opposite_charge_of_the_moved_ions_e": 1, "cations'_mean_shift_against_the_anions_along_x_y_and_the_normal_A": {"in_the_crystal": [0.0, 0.0, -0.289], "in_the_film's_middle": [0.004, -0.002, -0.313]}, "about_that_shift": "The film's is the crystal's, plus the mean change in each middle cation's offset from the centre of the 8 anions that are its nearest in the unstrained crystal.", "that_shift_in_the_middle_along_the_crystal's_as_percent_of_it": 108}, "levels_eV": {"the_top's_vacuum_over_the_bottom's": {"r²SCAN+rVV10": -1.32, "r²SCAN": -1.33, "PBEsol": -1.23, "LDA": -1.26, "HSE06": -1.49}, "about_the_edges": "Against the vacuum beside each face. The film's own edges are its last filled and first empty levels, wherever in the film they lie. The crystal's edges are those of the bulk, placed by the mean potential at the middle layers' cations, so they leave out surface states and confinement.", "the_film's_own_edges": {"r²SCAN+rVV10": {"top": {"ionisation_energy": 6.12, "electron_affinity": 2.75}, "bottom": {"ionisation_energy": 7.46, "electron_affinity": 4.09}, "gap": 3.37}, "one-shot HSE06": {"top": {"ionisation_energy": 6.71, "electron_affinity": 2.35}, "bottom": {"ionisation_energy": 8.06, "electron_affinity": 3.69}, "gap": 4.37}, "HSE06": {"top": {"ionisation_energy": 6.6, "electron_affinity": 2.31}, "bottom": {"ionisation_energy": 8.1, "electron_affinity": 3.8}, "gap": 4.3}}, "the_crystal's_edges": {"r²SCAN+rVV10": {"top": {"ionisation_energy": 6.77, "electron_affinity": 2.39}, "bottom": {"ionisation_energy": 8.12, "electron_affinity": 3.73}, "gap": 4.38}, "one-shot HSE06": {"top": {"ionisation_energy": 7.52, "electron_affinity": 1.91}, "bottom": {"ionisation_energy": 8.86, "electron_affinity": 3.26}, "gap": 5.61}, "HSE06": {"top": {"ionisation_energy": 7.46, "electron_affinity": 1.95}, "bottom": {"ionisation_energy": 8.95, "electron_affinity": 3.45}, "gap": 5.51}}}, "r²SCAN+rVV10_structure": {"about": "Coordinations are Hoppe's effective ones, with their weighted bond lengths. An anion's charge is Bader's, with its hydrogens'. A face's anions are those down to 1.2 Å under its outer layer of cations.", "space_group_within_0.05_A": "P1", "its_cut_leaves_two_like_faces": false, "the_crystal": {"coordination": 6.8, "bond_A": 2.148, "bader_charge_e": 2.68, "anions": ["4 O on 3 cations at 2.12 Å, -1.33 e", "4 O on 4 cations at 2.19 Å, -1.35 e"]}, "layers_of_cations_from_the_top": {"coordination": [5.7, 6.6, 6.8, 6.7, 6.7, 5.1], "bond_A": [2.11, 2.148, 2.149, 2.15, 2.146, 2.085], "bader_charge_e": [2.63, 2.68, 2.68, 2.67, 2.61, 2.52]}, "spacings_between_them_A": [2.509, 2.556, 2.522, 2.585, 2.211], "their_changes_from_the_crystal's_percent": [-1.3, 0.6, -0.8, 1.7, -13.0], "each_face's_anions_and_any_foreign_ones_inside": {"top": ["1 O on 2 cations at 2.01 Å, -1.24 e", "2 O on 3 cations at 2.18 Å, -1.35 e", "1 OH on 2 cations at 2.19 Å, -0.68 e"], "bottom": ["2 O on 2 cations at 1.98 Å, -1.22 e", "2 O on 4 cations at 2.21 Å, -1.38 e"], "inside": ["1 N on 4 cations at 2.12 Å, -1.66 e"]}, "cell_A": [[5.062, 0.0, 0.0], [0.0, 5.273, 0.0], [0.0, 0.0, 29.4]], "fractional_positions": {"H": "0.5586 0.3991 0.7624", "O": "0.4752 0.2821 0.7416; 0.5080 0.7723 0.7362; 0.9231 0.3673 0.6771; 0.0529 0.8634 0.6761; 0.4484 0.2325 0.6543; 0.5284 0.7369 0.6508; 0.0694 0.6281 0.5881; 0.9182 0.1271 0.5880; 0.4551 0.2654 0.5682; 0.5336 0.7654 0.5668; 0.0705 0.8712 0.5023; 0.9212 0.3708 0.5022; 0.4546 0.2347 0.4813; 0.5365 0.7353 0.4804; 0.0749 0.6271 0.4166; 0.9179 0.1273 0.4160; 0.4523 0.2633 0.3945; 0.5405 0.7636 0.3933; 0.9856 0.3133 0.3275; 0.4835 0.2868 0.3047; 0.5100 0.7839 0.3026; 0.9111 0.2265 0.2425; 0.0757 0.7287 0.2376", "Zr": "0.6965 0.0140 0.6969; 0.2849 0.5387 0.6952; 0.7390 0.4623 0.6117; 0.2575 0.9688 0.6097; 0.2674 0.5311 0.5237; 0.7248 0.0298 0.5237; 0.7339 0.4663 0.4382; 0.2585 0.9689 0.4378; 0.2859 0.5497 0.3503; 0.7106 0.0417 0.3497; 0.8185 0.5443 0.2754; 0.1832 0.0276 0.2743", "N": "0.0086 0.8102 0.3253"}}, "notes_on_the_results": {"doubts": ["The bare film leaves this phase, so the energy of the change from it includes that, and is only rough. "]}, "run_times": ["a crystal's r²SCAN+rVV10 relaxation in VASP, with steps from PET-MAD, 2 runs (12 atoms): 274 to 1,361 s each on 16 vCPUs (AMD EPYC).", "a search of the faces with the learned potential PET-MAD, 5 runs (36 to 37 atoms): 119 to 636 s each on 16 vCPUs (AMD EPYC, Intel Xeon).", "a film's r²SCAN+rVV10 relaxation in VASP, with steps from PET-MAD, 14 runs (36 to 37 atoms): 654 to 2,523 s each on 16 vCPUs (AMD EPYC, Intel Xeon).", "relaxations with the learned potential PET-MAD, 3 runs (36 to 37 atoms): 27 to 82 s each on 8 vCPUs (AMD EPYC).", "a film's single points in VASP, in r²SCAN+rVV10, r²SCAN, PBEsol and the LDA, with Bader's charges by critic2, 2 runs (36 to 37 atoms): 558 to 858 s each on 16 vCPUs (AMD EPYC).", "a film's one-shot HSE06 single point in VASP, after one in r²SCAN+rVV10, 2 runs (36 to 37 atoms): 369 to 393 s each on 16 vCPUs (AMD EPYC).", "a film's HSE06 single point in VASP, after one in r²SCAN+rVV10, 2 runs (36 to 37 atoms): 1,620 to 1,813 s each on 32 vCPUs (AMD EPYC).", "a crystal's single points in VASP, in r²SCAN+rVV10, r²SCAN, PBEsol and the LDA, with Bader's charges by critic2 (12 atoms): 222 s on 8 vCPUs (AMD EPYC).", "a crystal's one-shot HSE06 single point in VASP, after one in r²SCAN+rVV10, 3 runs (12 atoms): 152 to 197 s each on 8 vCPUs (AMD EPYC).", "a crystal's HSE06 single point in VASP, after one in r²SCAN+rVV10 (12 atoms): 718 s on 16 vCPUs (AMD EPYC).", "a crystal's single points in VASP, in r²SCAN+rVV10, r²SCAN, PBEsol and the LDA, with Bader's charges by critic2, 2 runs (12 atoms): 179 to 240 s each on 16 vCPUs (AMD EPYC).", "a crystal's HSE06 single point in VASP, after one in r²SCAN+rVV10, 2 runs (12 atoms): 1,148 to 1,197 s each on 32 vCPUs (AMD EPYC).", "a molecule's r²SCAN+rVV10 relaxation in VASP, and its single points in the other functionals, 2 runs (3 to 4 atoms): 344 to 457 s each on 16 vCPUs (AMD EPYC, Intel Xeon)."]}